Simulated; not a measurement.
{"formula": "Ba2CaAu3Sn4", "space_group": "P-4m2", "property": "Bader charges", "method": {"name": "r²SCAN, with Bader's analysis of the density", "program": "our DFT code", "known_error": "In our tests on over 100 crystals, our DFT code's and VASP's mean charges of an element differed by 0.01 e in the median, and by about 0.3 e at most, in perchlorates, where our DFT code's match a calculation with all the electrons."}, "notes": ["Sites are numbered by element in the order of the structure's list, and are given only where an element's atoms differ by 0.05 e or more.", "A Bader charge is not an oxidation state: in a salt it's usually smaller, and in an alloy it also counts how the atoms share the space.", "Our own script averages the atoms' charges, and gives any maximum of the density on a bond between two like atoms of a non-metal or metalloid to those atoms.", "Electrons between the atoms, as in an electride, count as an atom's unless the density has a maximum there.", "The values leave out spin–orbit coupling."], "structure": {"cell": {"a": 4.789, "c": 12.293}, "sites": [["Ba", "2g", 0, 0.5, 0.264], ["Ca", "1a", 0, 0, 0], ["Au", "1b", 0.5, 0.5, 0], ["Au", "2g", 0, 0.5, 0.6236], ["Sn", "1c", 0.5, 0.5, 0.5], ["Sn", "1d", 0, 0, 0.5], ["Sn", "2g", 0, 0.5, 0.8464]], "relaxed_in": "r²SCAN", "starting_structure": "a calculated one from the Alexandria database"}, "values": {"mean_charges_e": {"Ba": 1.29, "Ca": 1.36, "Au": -1.08, "Sn": -0.18}, "charges_of_unlike_sites_e": {"Sn1": 0.29, "Sn2": 0.3, "Sn3": -0.65}, "mean_basin_volumes_Å3": {"Ba": 28.2, "Ca": 14.8, "Au": 30.7, "Sn": 29.6}}, "ground_state": {"method": "r²SCAN", "program": "our DFT code", "energy_above_hull_meV_per_atom": 107, "magnetic_order": "none"}, "run_times": {"this_property": ["Our DFT code, r²SCAN single point with Bader charges (10 atoms, 324 k-points): 87 s on 4 vCPUs (Intel Xeon)."]}}